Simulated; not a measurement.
{"what": "Modifying a surface, as before an etch: OH replaced by Br, on a rearranged form of hydroxylated α-Al₂O₃(1-102), with terminal OH and bridging OH", "coverage": "1 exchange in the cell, which is 0.8 per nm², or 1/5 for each (1×1) cell of the unreconstructed face", "series": "The coverage changes, through 1, 2, 4 and 6 in the cell.", "method": "Plane-wave PAW DFT in our DFT code, with a smooth cutoff centred on 570 eV, a Γ-centred 2×2 mesh, a dipole correction, and Gaussian smearing of 0.02 eV, extrapolated to zero. Slabs and gases were relaxed in r²SCAN+rVV10. RPBE, rev-vdW-DF2 and HSE06 are single points on the r²SCAN+rVV10 structures and lattice, and of those only rev-vdW-DF2 has dispersion. The cell keeps the untreated lattice, so a modified layer can be strained. Energies have no zero-point, thermal or spin–orbit terms, and none is a barrier. Each slab's energy had a search for lower electronic states, spin-polarised ones included (a lighter one in HSE06). Each gas is the lowest of a few shapes, in each functional's own lowest spin, which needn't be the measured ground state.", "starting_surface": "Al₆₀H₂₀O₁₀₀, over 121.7 Å². The slab was cut from the bulk crystal, with 3 layers of five planes, of which the lowest is held. Water was split on it, at places that were sought with the learned potential PET-MAD and ranked in r²SCAN+rVV10. Its back has the same ending, which is held too. All that, and any count in its name, describes the surface as it was first made. A further search with nothing added, on learned potentials and then in DFT, found a rearranged form, which is the start here. Its energy against the first, in eV a cell, is -0.35 in r²SCAN+rVV10, +0.01 in RPBE and -0.27 in rev-vdW-DF2. Back bonds broken: none. New ones: none. It has 4 fewer OH and 2 more H₂O. A real surface needn't have this form.", "search": "Basin hopping with short anneals, on the learned potentials PET-MAD-XS and PET-MAD-S (1.6), which have no spin, tried 4,676 structures, with the added atoms on the surface, in its bonds and beneath it. The lowest from a search that began on the surface as it was first made was a start and a candidate too. The lowest structures with other added elements were also tried here, first on a learned potential. The surface's own atoms could move, but none was added or lost beyond the exchange, which fixes only the net composition. A structure didn't count if a molecule had come off (but for a hydride that hydrogen bonds hold), if two like added atoms had bonded, if one lay among the held atoms, or if it stood over 6 Å above the starting top. DFT calculated 17 of them and relaxed 12, with PET-MAD-S choosing the optimiser's steps. The lowest in this cell needn't be the real surface's form, nor one that it can reach.", "known_errors": "This surface's values haven't been checked against measurements. On elemental metals, r²SCAN+rVV10 overbound 14 measured adatoms by a mean 12% of their bonds (0.41 eV), and RPBE erred by 5%. Against nine measured enthalpies of reactions among main-group gases, the bare electronic energies were off by a mean 2% (0.16 eV) in r²SCAN+rVV10, 8% in RPBE, 5% in rev-vdW-DF2 and 2% in HSE06. Against four of tungsten's fluorides, which also lack spin–orbit coupling, r²SCAN+rVV10 overbound by a mean 7% (0.9 eV). Removal energies haven't been checked against measurements, and aren't etch rates. They can jump by several eV between coverages, with how well the hole heals. Of about 1,600 whose remaining atoms another calculation also reached, a fifth were over 10% lower with the rest in its lowest known form. RPBE's removal energies can be far below the others'. In one test each on Si, TiN and HfO₂, relaxing the slabs in RPBE at its own volume raised them by 1, 5 and 19% (up to 0.65 eV), which closed under a fifth of that difference. A second search, twice as hard and from another seed, ended over 0.05 eV a cell above or below the first in 3 of 78 plain overlayers, and in 33 of 76 rebuilt layers. Those 33 differed by a median 3% of the mean reaction energy (0.04 eV), and four by over 10%. On the same structures and one k-point, VASP differed from our DFT code by a mean 0.7% in both 173 reaction energies (0.01 eV) and 100 removal energies (0.03 eV).", "lowest_structure_in_r²SCAN+rVV10": "The added atoms lie on the surface, and break none of its back bonds.", "reaction_energies_eV (negative is downhill)": [{"reaction": "OH(surface) + HBr(g) → Br(surface) + H₂O(g)", "mean_from_the_starting_surface": {"r²SCAN+rVV10": -0.34, "RPBE": -0.27, "rev-vdW-DF2": -0.29, "HSE06": -0.34}, "methods_on_its_sign": "they agree"}, {"reaction": "OH(surface) + 1/2 Br₂(g) → Br(surface) + 1/2 O₂(g) + 1/2 H₂(g)", "mean_from_the_starting_surface": {"r²SCAN+rVV10": 1.62, "RPBE": 1.61, "rev-vdW-DF2": 1.7, "HSE06": 1.74}, "methods_on_its_sign": "they agree"}], "the_modified_layer": {"about": "All in r²SCAN+rVV10, as means over each group. For the surface's own atoms, two numbers are the values before and after the modification. Bonds are judged by distance. A back bond joins two of the starting surface's atoms, other than H and terminal groups, and counts as broken once it's 25% longer or another atom has gone into it. ICOHP (more negative for a stronger covalent bond, and not a bond energy) and the bond order ICOBI come from our DFT code's own, still provisional projection, and compare only between bonds of the same elements. Bader's charges are left out where their basins are in doubt. Löwdin's depend on the projection, and show only trends.", "added_atoms": [{"atoms": "1 Br, bonded to 1 Al", "height_over_those_Å": 2.29, "Bader_charge_e": -0.78, "Löwdin_charge_e": -0.34, "Br–Al": {"length_Å": 2.478, "ICOHP_eV": -4.86, "ICOBI": 0.6}}], "lowest_and_highest_added_atom_over_the_starting_top_Å": [-0.08, -0.08], "mean_distance_to_the_nearest_like_added_atom_Å": {"Br": 10.8}, "the_surface's_atoms": [{"atoms": "1 Al, bonded to 1 Br of the added atoms", "rise_Å": -0.06, "Bader_charge_e": [2.6, 2.57], "change_of_Löwdin_charge_e": -0.12, "back_bonds_an_atom": {"before": 5.0, "kept": 5.0}, "kept_back_bonds": {"to": "O", "length_Å": [1.951, 1.924], "ICOHP_eV": [-4.33, -4.46], "ICOBI": [0.375, 0.394]}}], "broken_back_bonds_in_the_cell": 0}, "levels_eV": {"about": "The edges are the highest filled and lowest empty levels on the mesh, from the vacuum over the top face. The whole slab's are often states of its untreated back, so the upper half's take only levels with a third or more of their weight above about the starting slab's middle, and can jump by 1 eV or more as a level crosses that share. They are a thin slab's, which may be surface states, and aren't the bulk's ionisation energy or electron affinity.", "edges": {"r²SCAN+rVV10": {"before": {"whole_slab": [-6.41, -1.4], "upper_half": [-6.41, -1.4]}, "after": {"whole_slab": [-6.8, -1.79], "upper_half": [-6.8, -1.64]}}, "HSE06": {"before": {"whole_slab": [-7.22, -1.23], "upper_half": [-7.22, -1.23]}, "after": {"whole_slab": [-7.45, -1.63], "upper_half": [-7.45, -1.47]}}}, "rise_of_the_vacuum_level_over_the_held_atoms'_potential": {"r²SCAN+rVV10": 0.47, "RPBE": 0.46, "rev-vdW-DF2": 0.44, "HSE06": 0.48}}, "other_structures": {"others_that_r²SCAN+rVV10_relaxed_to_within_0.01_to_0.2_eV_a_cell": 5, "some_with_other_sites_or_bonds (which needn't be the next lowest)": [{"r²SCAN+rVV10_energy_above_this_one_eV_a_cell": 0.44, "added_atoms": "1 Br bonded to 1 Al. Broken bonds of the surface's own: 3. New ones: 1."}]}, "structure": {"about": "Relaxed in r²SCAN+rVV10, in Cartesian Å, and without its 125 deepest atoms.", "cell": [[10.798, 0.0, 0.0], [0.674, 11.272, 0.0], [0.0, 0.0, 33.0]], "added": ["Br 5.56 2.32 15.21"], "others": ["H 10.66 11.07 15.30", "H 6.18 4.67 15.18", "H 7.58 6.44 14.78", "H 10.43 1.89 14.76", "O 10.02 0.40 14.55", "O 6.52 5.30 14.54", "O 10.70 2.84 14.49", "O 8.20 7.18 14.48", "H 0.85 2.68 14.19", "H 7.52 7.86 14.15", "H 4.29 3.68 13.96", "H 8.59 1.35 13.91", "H 8.06 4.60 13.89", "O 8.31 2.04 13.26", "O 4.08 4.34 13.25", "O 8.79 4.68 13.22", "O 2.16 2.50 13.14", "O 2.41 11.11 13.12", "O 6.62 8.81 13.12", "O 11.24 9.21 13.12", "O 4.63 7.00 13.12", "O 10.78 6.56 13.10", "O 6.38 0.17 13.08", "Al 11.41 11.04 13.00", "Al 5.66 5.55 12.97", "Al 6.45 1.98 12.92", "Al 9.02 6.65 12.86", "Al 9.84 3.18 12.84", "Al 3.07 0.98 12.72", "Al 1.33 7.75 12.70", "Al 4.86 8.77 12.70", "Al 7.96 10.01 12.63", "Al 2.34 4.27 12.63", "O 6.38 3.76 12.21", "O 4.64 10.56 12.20", "O 2.96 8.55 12.20", "O 2.22 6.05 12.20", "O 4.66 1.81 12.17", "O 9.54 10.82 12.15", "O 10.54 1.53 12.14", "O 0.53 4.06 12.14", "O 7.17 6.28 12.12", "O 8.83 8.35 12.12", "Al 2.77 10.26 11.46", "Al 3.73 6.86 11.45", "Al 10.35 9.20 11.43", "Al 5.45 0.13 11.42", "Al 0.36 5.78 11.41", "Al 7.85 4.64 11.40", "Al 1.22 2.33 11.38", "Al 7.03 7.98 11.38", "Al 8.76 1.22 11.37", "Al 4.65 3.51 11.37"]}, "run_times": ["r²SCAN+rVV10 relaxation of the starting surface in our DFT code, with other functionals' single points, 2 runs (180 atoms): 586 to 1,087 s each on 16 vCPUs (AMD EPYC, AMD EPYC 9755).", "r²SCAN+rVV10 relaxations of a gas in our DFT code, with other functionals' single points, 5 runs (2 to 3 atoms): 29 to 800 s each on 8 vCPUs (AMD EPYC).", "relaxations with the treatment undone, on the learned potential PET-MAD-S (1.6): 843 s on 16 vCPUs (AMD EPYC 9755).", "HSE06 single points in our DFT code, from r²SCAN+rVV10's states, 2 runs (179 to 180 atoms): 42 to 43 s each on one H100.", "basin hopping on the learned potentials PET-MAD-XS and PET-MAD-S (1.6), 2 runs (179 atoms): 2,689 to 3,123 s each on 16 vCPUs (Intel Xeon).", "r²SCAN+rVV10 relaxations of a coverage's candidates in our DFT code, with other functionals' single points (179 atoms): 3,019 s on 16 vCPUs (Intel Xeon 6975P-C).", "relaxations with a learned potential, and not DFT, 3 runs (179 atoms): 2 s each on one shared H100.", "a look for atoms to remove, on the learned potential PET-MAD-S (1.6): 1 s on 16 vCPUs (AMD EPYC 9755)."]}